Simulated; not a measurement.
{"formula": "CsHgTaCl6", "space_group": "P312", "property": "electric field gradients and quadrupole couplings", "method": {"name": "r²SCAN+rVV10", "program": "dft", "known_error": "These runs use's own PAW data, which differ from the ground state's."}, "notes": ["The gradients are for atoms at rest. Vzz is the tensor's principal value of largest size. A coupling is the size of eQVzz/h, for the isotope's tabulated quadrupole moment Q (Stone, IAEA, INDC(NDS)-0833, 2021).", "Spin–orbit coupling is left out, which can move the gradients at and beside Hg and Ta. In our tests it moved some heavy elements' by next to nothing, and Bi's in Bi₂Se₃ by over half.", "We haven't compared a gradient at Hg with measurement, so the known error doesn't cover it.", "The remaining notes are on the crystal's structure and ground state.", "The gap of a halide in r²SCAN+rVV10 is typically 25 to 35% too narrow, by our tests.", "With spin–orbit coupling a gap in r²SCAN+rVV10 is usually too narrow, so it needn't be nearer the real one than the gap without."], "values": {"sites": {"Cs": {"Vzz_1e21_V_per_m2": 3.51, "asymmetry": 0.0, "isotope": "133Cs", "quadrupole_coupling_size_MHz": 0.291, "highest_NQR_line_MHz": 0.062}, "Hg": {"Vzz_1e21_V_per_m2": 2.86, "asymmetry": 0.0, "Vzz_axis": "along c", "isotope": "201Hg", "quadrupole_coupling_size_MHz": 26.7, "highest_NQR_line_MHz": 13.4}, "Ta": {"Vzz_1e21_V_per_m2": 0.26, "asymmetry": 0.0, "isotope": "181Ta", "quadrupole_coupling_size_MHz": 19.9, "highest_NQR_line_MHz": 4.26}, "Cl": {"Vzz_1e21_V_per_m2": 8.49, "asymmetry": 0.27, "isotope": "35Cl", "quadrupole_coupling_size_MHz": 16.8, "highest_NQR_line_MHz": 8.49}}}, "structure": {"cell": {"a": 7.971, "c": 5.911}, "sites": [["Cs", "1a", 0, 0, 0], ["Hg", "1d", "1/3", "2/3", 0.5], ["Ta", "1f", "2/3", "1/3", 0.5], ["Cl", "6l", 0.4236, 0.0919, 0.7293]], "relaxed_in": "r²SCAN+rVV10", "starting_structure": "a calculated one from the Alexandria database"}, "ground_state": {"method": "r²SCAN+rVV10", "program": "dft", "energy_above_hull_meV_per_atom": 135, "magnetic_order": "none"}, "run_times": {"this_property": ["r²SCAN+rVV10 single point with electric field gradients (9 atoms, 175 k-points): 40 s on 4 vCPUs (Intel Xeon)."]}}